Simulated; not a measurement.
{"formula": "Rb6OTe2", "space_group": "P-3m1", "property": "phonon spectrum", "method": {"name": "harmonic phonons by finite displacements in r²SCAN+rVV10", "program": "The DFT code for the forces and phonopy 4.13 for the interpolation, with our own scripts for the force constants and sums", "known_error": "In our tests of r²SCAN on insulators without moments, the highest optical frequency at Γ, without any longitudinal shift, was typically 1.3% from the measured one (91 crystals) and the entropy at 298 K 1.2% (62), with nine in ten within about 6 and 4%, but one soft polar mode was 30% too low."}, "notes": ["The force constants are from frozen waves at 4 distinct wavevectors, on a superlattice that is at least 12 Å across.", "The LO–TO splitting is from Born charges and ε∞ found by perturbation theory with r²SCAN.", "The optical frequencies at Γ are without the shift of the longitudinal modes.", "The sums over the modes are given whether or not the crystal survives to each temperature, and leave out anharmonicity and thermal expansion.", "An instability between the calculated wavevectors could be missed, as could a weak one to a uniform strain.", "The Debye temperature is that of a Debye spectrum with the same mean frequency, and can lie far from the usual one, which rests on the sound waves.", "The dispersion's lines are in the reciprocal axes of the conventional cell, and run from Γ up to the wave that doubles the primitive cell. A point with * is interpolated, which is least sure for the lowest branches, and can make a real mode imaginary. At ζ = 0 the longitudinal modes have their shift for that direction.", "The values leave out spin–orbit coupling.", "The remaining notes are on the crystal's structure and ground state.", "The gap in r²SCAN+rVV10 is typically 20 to 30% too narrow, by our tests."], "structure": {"cell": {"a": 7.793, "c": 6.181}, "sites": [["Rb", "6i", 0.1718, 0.8282, 0.2268], ["O", "1a", 0, 0, 0], ["Te", "2d", "1/3", "2/3", 0.7383]], "relaxed_in": "r²SCAN+rVV10", "starting_structure": "a calculated one from the Alexandria database"}, "values": {"has_imaginary_modes": false, "highest_frequency_cm-1": 306, "optical_frequencies_at_gamma_cm-1": [31, 52, 52, 56, 63, 63, 64, 66, 66, 71, 71, 77, 77, 79, 84, 84, 90, 91, 91, 99, 127, 223, 270, 270], "highest_longitudinal_frequency_at_gamma_cm-1": 306, "frequencies_at_zone_boundary_cm-1": {"A": [31, 31, 38, 48, 48, 52, 52, 52, 55, 55, 56, 68, 68, 69, 79, 79, 80, 80, 89, 89, 97, 97, 106, 129, 248, 269, 269], "M": [34, 35, 37, 38, 52, 54, 56, 59, 61, 63, 66, 67, 72, 75, 76, 77, 81, 86, 87, 90, 93, 99, 103, 122, 214, 269, 299], "L": [38, 40, 42, 46, 48, 49, 50, 55, 59, 59, 59, 70, 72, 72, 76, 80, 81, 88, 91, 92, 92, 102, 104, 120, 232, 268, 274]}, "dispersion_cm-1": {"(ζ, 0, 0)": {"ζ = 0": [0, 0, 0, 31, 52, 52, 56, 63, 63, 64, 66, 68, 71, 77, 77, 79, 84, 84, 90, 90, 91, 96, 99, 127, 223, 270, 306], "ζ = 1/4*": [19, 20, 34, 35, 51, 52, 57, 58, 62, 64, 65, 70, 72, 74, 78, 80, 82, 88, 88, 90, 93, 97, 98, 125, 218, 269, 302], "ζ = 1/2": [34, 35, 37, 38, 52, 54, 56, 59, 61, 63, 66, 67, 72, 75, 76, 77, 81, 86, 87, 90, 93, 99, 103, 122, 214, 269, 299]}, "(ζ, ζ, 0)": {"ζ = 0": [0, 0, 0, 31, 52, 52, 56, 63, 63, 64, 66, 68, 71, 77, 77, 79, 84, 84, 90, 90, 91, 96, 99, 127, 223, 270, 306], "ζ = 1/3*": [37, 42, 42, 42, 47, 47, 55, 55, 63, 67, 68, 68, 71, 74, 76, 76, 83, 83, 90, 92, 92, 99, 99, 121, 212, 284, 284], "ζ = 1/2": [34, 35, 37, 38, 52, 54, 56, 59, 61, 63, 66, 67, 72, 75, 76, 77, 81, 86, 87, 90, 93, 99, 103, 122, 214, 269, 299]}, "(0, 0, ζ)": {"ζ = 0": [0, 0, 0, 31, 52, 52, 56, 63, 63, 64, 66, 66, 71, 71, 77, 77, 81, 84, 84, 91, 91, 99, 106, 127, 249, 270, 270], "ζ = 1/4*": [20, 20, 34, 35, 49, 49, 54, 59, 59, 60, 60, 61, 70, 70, 81, 81, 85, 85, 86, 92, 95, 95, 104, 128, 249, 270, 270], "ζ = 1/2": [31, 31, 38, 48, 48, 52, 52, 52, 55, 55, 56, 68, 68, 69, 79, 79, 80, 80, 89, 89, 97, 97, 106, 129, 248, 269, 269]}}, "density_of_states": {"bin_width_cm-1": 20, "percent_of_modes": [1, 9, 23, 26, 22, 5, 3, 0, 0, 0, 1, 2, 0, 5, 2, 0]}, "mean_frequency_cm-1": 91, "mean_frequency_by_element_cm-1": {"Rb": 73, "O": 249, "Te": 66}, "debye_temperature_of_the_mean_frequency_K": 174, "widest_gap_cm-1": 83, "branch_groups": [{"branches": 23, "range_cm-1": [0, 106], "kinetic_energy_percent": {"Rb": 73, "Te": 26}}, {"branches": 1, "range_cm-1": [118, 129], "kinetic_energy_percent": {"Rb": 97}}, {"branches": 1, "range_cm-1": [212, 249], "kinetic_energy_percent": {"O": 91}}, {"branches": 2, "range_cm-1": [268, 306], "kinetic_energy_percent": {"O": 95}}], "zero_point_energy_meV_per_atom": 16.9, "vibrational_free_energy_meV_per_atom": {"50 K": 15, "100 K": 5, "200 K": -30, "298 K": -76, "600 K": -263, "1000 K": -571}, "vibrational_entropy_J_per_K_mol_atoms": {"50 K": 11.8, "100 K": 24.9, "200 K": 40.6, "298 K": 50.2, "600 K": 67.4, "1000 K": 80.1}, "isochoric_heat_capacity_J_per_K_mol_atoms": {"50 K": 16.0, "100 K": 21.2, "200 K": 23.8, "298 K": 24.4, "600 K": 24.8, "1000 K": 24.9}, "isochoric_specific_heat_at_298_K_J_per_g_K": 0.28, "mean_on_site_force_constant_N_per_m": {"Rb": 31, "O": 61, "Te": 36}, "rms_displacement_along_one_axis_at_298_K_Å": {"Rb": 0.167, "O": 0.145, "Te": 0.14}, "rms_displacement_along_one_axis_at_0_K_Å": {"Rb": 0.057, "O": 0.071, "Te": 0.047}, "rms_displacement_by_axis_at_298_K_Å": {"Rb": {"c": 0.164, "perpendicular to c": 0.168}, "O": {"c": 0.169, "perpendicular to c": 0.131}, "Te": {"c": 0.134, "perpendicular to c": 0.143}}}, "ground_state": {"method": "r²SCAN+rVV10", "program": "dft", "energy_above_hull_meV_per_atom": 0, "magnetic_order": "none"}, "notes_on_the_results": {"notes": ["The zone's boundary is listed only where a wave doubles the cell. The softest mode there has 74% of its kinetic energy on Rb and 24% on Te, and moves the atoms mostly perpendicular to c. Rb moves furthest."]}, "run_times": {"this_property": ["r²SCAN+rVV10 single point (9 atoms, 96 k-points): 17 s on 4 vCPUs (Intel Xeon).", "r²SCAN+rVV10 single point, 31 runs: from 7 s (9 atoms, 96 k-points) to 42 s (18 atoms, 48 k-points) on 16 vCPUs, summing to 11 min.", "r²SCAN DFPT permittivity and Born charges with their ground state (9 atoms, 60 k-points, further k-points of its own for the field's response): 14 s on 16 vCPUs (AMD EPYC).", "phonopy, phonon spectrum and thermal properties from given force constants (9 atoms): 2 s on 4 vCPUs (AMD EPYC).", "phonopy, phonon density of states from given force constants (9 atoms): 2 s on 4 vCPUs (AMD EPYC).", "phonopy, phonon dispersion from given force constants (9 atoms): 1 s on 4 vCPUs (AMD EPYC).", "Together these used 3.0 vCPU-hours."]}}